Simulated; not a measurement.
{"formula": "AcSeI", "space_group": "P4/nmm", "property": "relaxed structure and formation energy", "method": {"name": "r²SCAN+rVV10", "program": "our DFT code", "known_error": "On compounds with a large volume per atom in our tests, it missed measured formation enthalpies by 0.06 eV per atom and volumes by 1.7% on average."}, "notes": ["The values with spin–orbit coupling rest on a further run, with no atom moved. All the others leave it out. In our tests on six compounds, our DFT code and VASP differed by 0.01 eV per atom on average in the coupling's effect on the formation energy.", "The hull is built from a list of measured and predicted phases of these elements, in the same method. Most of those were relaxed by a learned potential and then loosely by DFT, which in a few left the potential's cell as it was.", "The formation energy is relative to fcc Ac, trigonal Se and solid I₂.", "Actinium has no stable isotope, so this crystal is radioactive.", "The gap in r²SCAN+rVV10 is typically 20 to 30% too narrow, by our tests."], "structure": {"origin_choice": 2, "cell": {"a": 5.404, "c": 7.699}, "sites": [["Ac", "2c", 0.25, 0.25, 0.1975], ["Se", "2a", 0.75, 0.25, 0], ["I", "2b", 0.75, 0.25, 0.5]], "relaxed_in": "r²SCAN+rVV10", "before_relaxation": {"source": "a calculated one from the Alexandria database", "space_group": "P2_1/m", "cell": {"a": 4.779, "b": 5.974, "c": 11.197, "beta": 98.41}, "sites": [["Ac", "2e", 0.2069, 0.25, 0.3745], ["Se", "2e", 0.769, 0.25, 0.5553], ["I", "2e", 0.6359, 0.25, 0.1671]]}}, "values": {"formation_energy_eV_per_atom": -2.087, "energy_above_hull_meV_per_atom": 57, "cohesive_energy_eV_per_atom": 4.75, "band_gap_eV": 2.91, "gap_is_direct": false, "least_direct_gap_eV": 2.98, "density_g_per_cm3": 6.4, "volume_Å3_per_atom": 37.47, "magnetic_order": "none", "formation_energy_with_spin_orbit_eV_per_atom": -2.072, "band_gap_with_spin_orbit_eV": 2.88, "least_direct_gap_with_spin_orbit_eV": 2.95, "dimensions_of_bonding": 3, "is_polar": false, "nearest_neighbours_Å": {"Ac–Se": 3.1, "Ac–I": 3.57}, "neighbours": {"Ac": "4 Se at 3.10 Å and 4 I at 3.57 Å [AcSe₄I₄ cube]", "Se": "4 Ac at 3.10 Å", "I": "4 Ac at 3.57 Å"}, "lowest_mixture_of_other_formulas": [{"formula": "Ac2Se3", "space_group": "Pnma", "share_of_atoms": 0.556, "formation_energy_eV_per_atom": -2.384, "structure_is_by_analogy": true}, {"formula": "AcI3", "space_group": "P6_3/m", "share_of_atoms": 0.444, "formation_energy_eV_per_atom": -1.845, "structure_is_by_analogy": true}], "energy_above_that_mixture_meV_per_atom": 57}, "notes_on_the_results": {"notes": ["DFT reaches this structure both by itself and after a learned potential has taken the relaxation's first steps. No distortion of lower symmetry was looked for, except any that an order of spins or orbitals brings, so the crystal may be unstable against one.", "The crystal's relaxation began in space group P2_1/m with 6 atoms in the primitive cell, and ended within 0.03 Å of the higher symmetry of space group P4/nmm.", "Through its 4 Se and 4 I, Ac shares edges with 12 Ac.", "The crystal's strongest bonds, judged by their lengths, formed layers before its relaxation, and now form a three-dimensional network. A bond that joins them, Ac–I, has shortened from 6.90 to 3.57 Å.", "No other structure of this formula was found to lie lower.", "No moments survive from a start with parallel spins.", "The band gap is indirect, from Γ to M. The least direct gap lies at M."]}, "run_times": {"relaxation_and_ground_state": ["The learned potential PET-MAD, first guess at the structure, which DFT may not use (6 atoms): 17 s on 4 vCPUs (AMD EPYC).", "Our DFT code, r²SCAN+rVV10 single point, 3 runs (6 atoms): from 27 s (36 k-points) to 84 s (30 k-points, spin-polarised) on 4 vCPUs (Intel Xeon), summing to 3.2 min.", "Our DFT code, r²SCAN+rVV10 relaxation, unconverged (6 atoms, 30 k-points, 30 steps): 14 min on 4 vCPUs (Intel Xeon).", "Our DFT code, r²SCAN+rVV10 relaxation, 4 runs (6 atoms): from 42 s (36 k-points, 2 steps) to 6.4 min (24 k-points, 13 steps) on 4 vCPUs (Intel Xeon), summing to 13 min.", "Our DFT code, r²SCAN+rVV10 relaxation (6 atoms, 200 k-points, 8 steps): 89 s on 16 vCPUs (Intel Xeon).", "Our DFT code, r²SCAN+rVV10 single point with band energies, 2 runs (6 atoms, 36 k-points): 37 s (bands at 35 k-points) and 56 s (bands at 97 k-points) on 4 vCPUs (Intel Xeon).", "Our DFT code, r²SCAN+rVV10+SOC single point with band energies (6 atoms, 36 k-points, bands at 13 k-points): 60 s on 16 vCPUs (Intel Xeon).", "Together these used 2.8 vCPU-hours."]}}